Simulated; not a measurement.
{"formula": "LaInF6", "space_group": "Fm-3m", "property": "phonon spectrum", "method": {"name": "harmonic phonons by finite displacements in r²SCAN", "program": "Our DFT code for the forces and phonopy 4.13 for the interpolation, with our own scripts for the force constants and sums", "known_error": "In our tests of r²SCAN, 11 of 136 crystals with a measured structure had an imaginary mode, and in 7 crystals whose lowest mode was at 20i to 73i cm⁻¹, VASP's lay within 9 cm⁻¹ of it."}, "notes": ["The LO–TO splitting is from Born charges and ε∞ found by perturbation theory in our DFT code with r²SCAN.", "The zone's boundary is listed only where a wave doubles the cell.", "A negative frequency is an imaginary one.", "The remaining notes are on the crystal's structure and ground state.", "The gap of a halide in r²SCAN is typically 25 to 35% too narrow, by our tests."], "caution": "Some of these results are doubtful; see the notes after them.", "values": {"has_imaginary_modes": null, "highest_frequency_cm-1": 590, "optical_frequencies_at_gamma_cm-1": [-4, -4, -4, 105, 105, 105, 138, 138, 138, 193, 193, 193, 220, 220, 220, 409, 409, 460, 460, 460, 590], "frequencies_at_zone_boundary_cm-1": {"X": [6, 30, 30, 54, 92, 92, 112, 119, 119, 127, 127, 133, 157, 157, 200, 235, 235, 266, 409, 458, 459, 459, 526, 570], "L": [44, 55, 55, 93, 93, 96, 133, 134, 134, 138, 138, 142, 174, 174, 198, 198, 204, 229, 393, 393, 471, 471, 573, 579]}, "dispersion_cm-1": {"(ζ, 0, 0)": {"ζ = 0": [-4, -4, -4, 0, 0, 0, 105, 105, 105, 138, 138, 193, 193, 193, 196, 220, 220, 220, 409, 409, 460, 460, 563, 590], "ζ = 1/4": [-2, 13, 13, 27, 27, 66, 106, 107, 107, 137, 137, 188, 188, 190, 194, 215, 223, 223, 409, 413, 459, 459, 560, 589], "ζ = 1/2": [3, 23, 23, 54, 54, 109, 111, 113, 113, 135, 135, 152, 176, 176, 197, 228, 229, 229, 409, 424, 459, 459, 552, 583], "ζ = 3/4*": [6, 28, 28, 79, 79, 92, 111, 118, 118, 130, 130, 130, 163, 163, 199, 233, 233, 254, 410, 444, 459, 459, 538, 574], "ζ = 1": [6, 30, 30, 54, 92, 92, 112, 119, 119, 127, 127, 133, 157, 157, 200, 235, 235, 266, 409, 458, 459, 459, 526, 570]}, "(ζ, ζ, 0)": {"ζ = 0": [-4, -4, -4, 0, 0, 0, 105, 105, 105, 138, 138, 193, 193, 193, 196, 220, 220, 220, 409, 409, 460, 460, 563, 590], "ζ = 1/4*": [21, 23, 31, 35, 62, 71, 103, 109, 113, 137, 141, 179, 188, 189, 197, 208, 219, 227, 401, 410, 460, 466, 563, 588], "ζ = 1/2": [37, 48, 51, 60, 93, 106, 112, 117, 133, 134, 142, 146, 176, 177, 184, 197, 225, 243, 393, 419, 459, 471, 565, 577], "ζ = 3/4*": [35, 50, 70, 75, 80, 83, 116, 119, 120, 128, 132, 143, 162, 165, 186, 222, 234, 259, 400, 438, 459, 466, 550, 569], "ζ = 1": [6, 30, 30, 54, 92, 92, 112, 119, 119, 127, 127, 133, 157, 157, 200, 235, 235, 266, 409, 458, 459, 459, 526, 570]}, "(ζ, ζ, ζ)": {"ζ = 0": [-4, -4, -4, 0, 0, 0, 105, 105, 105, 138, 138, 193, 193, 193, 196, 220, 220, 220, 409, 409, 460, 460, 563, 590], "ζ = 1/8*": [15, 20, 20, 33, 33, 40, 104, 108, 108, 139, 139, 188, 191, 191, 198, 218, 218, 222, 406, 406, 462, 462, 563, 589], "ζ = 1/4": [29, 38, 38, 64, 64, 77, 101, 114, 114, 142, 142, 177, 183, 183, 201, 211, 211, 225, 400, 400, 466, 466, 566, 587], "ζ = 3/8*": [40, 50, 50, 85, 85, 97, 109, 122, 122, 144, 144, 161, 176, 176, 202, 202, 203, 228, 395, 395, 470, 470, 570, 582], "ζ = 1/2": [44, 55, 55, 93, 93, 96, 133, 134, 134, 138, 138, 142, 174, 174, 198, 198, 204, 229, 393, 393, 471, 471, 573, 579]}}, "density_of_states": {"bin_width_cm-1": 40, "percent_of_modes": [5, 13, 15, 16, 13, 9, 3, 0, 0, 3, 5, 9, 0, 2, 6], "percent_imaginary": "<0.1"}, "mean_frequency_cm-1": null, "zero_point_energy_meV_per_atom": null, "vibrational_entropy_J_per_K_mol_atoms": null, "isochoric_heat_capacity_J_per_K_mol_atoms": null}, "structure": {"cell": {"a": 8.814}, "sites": [["La", "4a", 0, 0, 0], ["In", "4b", 0.5, 0.5, 0.5], ["F", "24e", 0.2644, 0, 0]], "relaxed_in": "r²SCAN", "starting_structure": "a calculated one from the Alexandria database"}, "ground_state": {"method": "r²SCAN", "program": "our DFT code", "energy_above_hull_meV_per_atom": 93, "magnetic_order": "none"}, "notes_on_the_results": {"notes": ["The force constants are from frozen waves at 8 distinct wavevectors, on a superlattice that is at least 24 Å across. One more wave was calculated, where the interpolation was imaginary.", "It isn't settled whether any mode is imaginary. The lowest calculated mode is 4i cm⁻¹ at Γ. That mode's stiffness is within the calculation's noise of zero. It has 100% of its kinetic energy on F. F moves furthest.", "The optical frequencies at Γ are without the shift of the longitudinal modes, which takes none above the highest.", "The sums over the modes don't count as values, since they need every mode to be real, which is in doubt. With every imaginary mode taken as a real one of the same size, the sums over the zone give a mean frequency of 218 cm⁻¹, a zero-point energy of 40.6 meV per atom, and at 298 K an entropy of 32.7 and a heat capacity of 22.0 J/(K·mol of atoms). The lowest gap in the spectrum runs from 266 to 393 cm⁻¹.", "The dispersion's lines are in the reciprocal axes of the conventional cell, and run from Γ up to the wave that doubles the primitive cell. A point with * is interpolated, which is least sure for the lowest branches, and can make a real mode imaginary. At ζ = 0 the longitudinal modes have their shift for that direction. Here the interpolation may well make the lowest modes too soft."]}, "run_times": {"this_property": ["Our DFT code, r²SCAN single point, 13 runs: from 5 s (8 atoms, 4×4×4 k-mesh) to 19 s (16 atoms, 32 k-points) on 4 vCPUs (AMD EPYC), summing to 2.8 min.", "Our DFT code, r²SCAN single point, 23 runs (16 k-points): from 12 s (32 atoms) to 44 s (64 atoms) on 16 vCPUs (AMD EPYC), summing to 6.9 min.", "Our DFT code, r²SCAN DFPT permittivity and Born charges with their ground state (8 atoms, 4×4×4 k-mesh, further k-points of its own for the field's response): 13 s on 4 vCPUs (AMD EPYC).", "phonopy, phonon spectrum and thermal properties from given force constants (8 atoms): 2 s on 4 vCPUs (AMD EPYC).", "phonopy, phonon density of states from given force constants (8 atoms): 2 s on 4 vCPUs (AMD EPYC).", "phonopy, phonon dispersion from given force constants (8 atoms): 1 s on 4 vCPUs (AMD EPYC).", "Together these used 2.0 vCPU-hours."]}}